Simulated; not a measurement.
{"formula": "Tl2InCrCl6", "space_group": "R-3", "property": "relaxed structure and formation energy", "method": {"name": "r²SCAN+U+rVV10 (U = 1 eV on Cr)", "program": "our DFT code", "known_error": "On oxides and halides with a U in our tests, it missed measured formation enthalpies by 0.03 eV per atom and volumes by 2% on average. Its competing phases and elements may have used any of our builds. Put on one zero, their energies agreed within 0.13 meV per atom in nine of ten, but about one magnetic run in fifty ended in another state."}, "notes": ["A learned potential took the relaxation's first steps, and DFT finished it. No distortion of lower symmetry was looked for, except any that an order of spins or orbitals brings, so the crystal may be unstable against one.", "The values with spin–orbit coupling rest on a further run, with no atom moved and the spins started along c. All the others leave it out. In our tests on six compounds, our DFT code and VASP differed by 0.01 eV per atom on average in the coupling's effect on the formation energy.", "The hull is built from a list of measured and predicted phases of these elements, in the same method. Most of those were relaxed by a learned potential and then loosely by DFT, which in a few left the potential's cell as it was.", "The energies of the metals with a U, and of O₂, F₂ and Cl₂, each have a shift that is fitted to measured formation enthalpies.", "Through its 9 Cl, Tl shares faces with 1 In and 1 Cr, edges with 6 Tl, 3 In and 3 Cr, and corners with 6 Tl. Through its 6 Cl, In shares faces with 2 Tl, edges with 6 Tl, and corners with 6 Cr. Through its 6 Cl, Cr shares faces with 2 Tl, edges with 6 Tl, and corners with 6 In.", "The formation energy is relative to hcp Tl, fcc In, Cr's fitted energy and Cl₂'s fitted energy.", "Our list of phases has no other structure of this formula, so none was compared.", "Its gap is called direct or indirect in the zone of the magnetic cell, which is twice as large as the crystal's primitive cell and folds its bands.", "In our tests on five chlorides and bromides, the gap in r²SCAN with a U was up to 1.5 eV too narrow.", "r²SCAN+U+rVV10 can choose the wrong magnetic order, or give one to a crystal that really has none."], "values": {"formation_energy_eV_per_atom": -1.222, "energy_above_hull_meV_per_atom": 49, "band_gap_eV": 1.62, "gap_is_direct": true, "least_direct_gap_eV": 1.62, "density_g_per_cm3": 4.8, "volume_Å3_per_atom": 27.27, "magnetic_order": "antiferromagnetic", "kind_of_order_is_decided_in_this_method": true, "net_moment_μB_per_formula_unit": 0.0, "formation_energy_with_spin_orbit_eV_per_atom": -1.183, "band_gap_with_spin_orbit_eV": 1.61, "dimensions_of_bonding": 3, "is_polar": false, "nearest_neighbours_Å": {"Cr–Cl": 2.36, "In–Cl": 3.0, "Tl–Cl": 3.22}, "neighbours": {"Tl": "9 Cl (3 at 3.22, 3 at 3.25 and 3 at 3.82 Å) [3 more Cl at 4.52 Å]", "In": "6 Cl at 3.00 Å [InCl₆ octahedron, angles 77 to 103°]", "Cr": "6 Cl at 2.36 Å [CrCl₆ octahedron]", "Cl": "1 Cr at 2.36 Å, 1 In at 3.00 Å and 3 Tl (1 at 3.22, 1 at 3.25 and 1 at 3.82 Å)"}, "shortest_distances_of_other_pairs_Å": {"Tl–Cr": 3.98, "Tl–In": 3.99}, "lowest_mixture_of_other_formulas": [{"formula": "TlCrCl3", "space_group": "P2_1/c", "share_of_atoms": 0.5, "formation_energy_eV_per_atom": -1.304, "structure_is_from": "our own calculations"}, {"formula": "Tl3InCl6", "space_group": "P4_2/m", "share_of_atoms": 0.333, "formation_energy_eV_per_atom": -1.291, "structure_is_by_analogy": true}, {"formula": "In7Cl9", "space_group": "Pa-3", "share_of_atoms": 0.133, "formation_energy_eV_per_atom": -1.074, "structure_is_from": "the Materials Project"}, {"formula": "InCl3", "space_group": "C2/m", "share_of_atoms": 0.033, "formation_energy_eV_per_atom": -1.377, "structure_is_by_analogy": true}], "energy_above_that_mixture_meV_per_atom": 49}, "structure": {"cell": {"a": 7.703, "c": 15.923}, "sites": [["Tl", "6c", 0, 0, 0.2503], ["In", "3a", 0, 0, 0], ["Cr", "3b", 0, 0, 0.5], ["Cl", "18f", 0.0515, 0.2725, 0.5854]], "relaxed_in": "r²SCAN+U+rVV10 (U = 1 eV on Cr)", "before_relaxation": {"source": "a calculated one from the Alexandria database", "space_group": "R-3", "cell": {"a": 7.747, "c": 17.131}, "sites": [["Tl", "6c", 0, 0, 0.2655], ["In", "3a", 0, 0, 0], ["Cr", "3b", 0, 0, 0.5], ["Cl", "18f", 0.0575, 0.2741, 0.5802]]}}, "notes_on_the_results": {"notes": ["Occupations of the d shells' natural orbitals, out of 1 for each spin, with U = 1 eV on Cr: Cr, majority 0.99 × 2, 0.98, 0.39 × 2 and minority 0.25 × 2, 0.08 × 3."]}, "run_times": {"relaxation_and_ground_state": ["The learned potential PET-OMat, first guess at the structure, which DFT may not use (10 atoms): 9 s on 4 vCPUs (AMD EPYC).", "Our DFT code, r²SCAN+U+rVV10 single point, 6 runs: from 9 s (10 atoms, 32 k-points, spin-polarised, light settings) to 26 s (20 atoms, 16 k-points, spin-polarised, light settings) on 4 vCPUs (Intel Xeon), summing to 94 s.", "Our DFT code, r²SCAN+U+rVV10 single point, 4 runs (20 atoms, spin-polarised, light settings): from 11 s to 18 s (both of those: 32 k-points) on 16 vCPUs (Intel Xeon), summing to 61 s.", "Our DFT code, r²SCAN+U+rVV10 relaxation, 5 runs (spin-polarised): from 11 s (10 atoms, 50 k-points, 2 steps) to 49 s (20 atoms, 108 k-points, 2 steps) on 16 vCPUs (Intel Xeon), summing to 2.1 min.", "Our DFT code, r²SCAN+U+rVV10 single point with band energies, 3 runs (20 atoms, spin-polarised): from 17 s (18 k-points, bands at 10 k-points) to 84 s (108 k-points, bands at 88 k-points) on 16 vCPUs (Intel Xeon), summing to 2.4 min.", "Our DFT code, r²SCAN+U+rVV10+SOC single point with band energies (20 atoms, 18 k-points, bands at 10 k-points): 54 s on 16 vCPUs (Intel Xeon).", "Together these used 1.8 vCPU-hours."]}}